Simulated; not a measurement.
{"formula": "MgB7", "space_group": "Imma", "property": "core-level binding energy in X-ray photoemission", "of": {"line": "B 1s"}, "method": {"name": "HSE06 without the valence electrons' spin–orbit coupling, with a core electron taken out of one atom in a supercell of 128 atoms, and the valence electrons relaxed (ΔSCF)", "program": "dft", "known_error": "In our tests without moments, this calculation in HSE06 missed 25 measured lines of B to Ti by 0.45 eV on average, mostly on the low side."}, "notes": ["The hole leaves the supercell charged. The DFT code adds 0.24 eV for its periodic images, with the electrons' permittivity of 8.5 to 8.8 that it gives in r²SCAN.", "Counted from the valence band's top, an energy tells as much of that top as of the atom's charge, and a spectrum that is counted from the Fermi level would lie higher.", "The sites of B are numbered as the structure lists them, and a value without a site is the mean over its atoms.", "The energies are the calculation's own, with no measured line to set their scale. In the supercell, the DFT code's search for a lower state of the electrons was off. Satellites, vibrations and surfaces are left out.", "The remaining notes are on the crystal's structure and ground state.", "The gap in r²SCAN is typically 20 to 30% too narrow, by our tests."], "values": {"binding_energy_from_the_valence_band_top_eV": 186.72, "binding_energy_from_the_valence_band_top_by_site_eV": {"B1": 186.72, "B2": 185.37, "B3": 187.11, "B4": 187.15, "B5": 186.78}, "counted_from": "the valence band's top"}, "structure": {"cell": {"a": 5.957, "b": 10.437, "c": 8.1}, "sites": [["Mg", "4c", 0.25, 0.25, 0.25], ["Mg", "4e", 0, 0.25, 0.6347], ["B", "8h", 0, 0.0825, 0.1761], ["B", "8h", 0, 0.1411, 0.3843], ["B", "8h", 0, 0.1662, 0.9755], ["B", "16j", 0.1557, 0.0637, 0.8368], ["B", "16j", 0.2468, 0.078, 0.0447]], "relaxed_in": "r²SCAN", "starting_structure": "a measured one from the Crystallography Open Database"}, "ground_state": {"method": "r²SCAN", "program": "dft", "energy_above_hull_meV_per_atom": 0, "magnetic_order": "none"}, "notes_on_the_results": {"notes": ["The same calculation in plain r²SCAN gives a mean of 187.42 eV. Part of that difference is the core's own, and alike in all of the element's crystals."]}, "run_times": {"this_property": ["HSE06 single point (32 atoms, 32 k-points): 22 s on 16 vCPUs (AMD EPYC).", "r²SCAN DFPT permittivity and Born charges with their ground state (32 atoms, 75 k-points, 75-point k-mesh for the density and further k-points of its own for the field's response): 29 s on 16 vCPUs (AMD EPYC).", "pydefect, image-charge correction: 1 s on 4 vCPUs (Intel Xeon).", "HSE06 ΔSCF core-level binding energy from a ground state and a spin-polarised core-hole run, 5 runs (128 atoms, 8 k-points): 25 to 39 min each on 32 vCPUs (AMD EPYC), summing to 2.6 h.", "r²SCAN single point (32 atoms, 32 k-points): 8 s on 4 vCPUs (AMD EPYC).", "r²SCAN ΔSCF core-level binding energy from a ground state and a spin-polarised core-hole run, 5 runs (128 atoms, 8 k-points): 96 s to 2.3 min each on 16 vCPUs (AMD EPYC), summing to 9.0 min.", "Together these used 87 vCPU-hours."]}}